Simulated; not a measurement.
{"material": "amorphous Hf₀.₈Al₀.₂O₁.₉ on InP", "family": "amorphous insulators on silicon, germanium and other cubic channels", "design": {"channel": "InP", "host": "Hf", "guest": "Al", "share": 0.2, "nitrogen": 0}, "what": "one periodic stack of amorphous Hf₀.₈Al₀.₂O₁.₉ and InP(001), with two interfaces", "formula": "Al10Hf40In48O107P40", "method": "A stack is periodic, with two abrupt interfaces on InP(001), and has no native oxide, interlayer, hydrogen or fixed charge. Both of the channel's faces end in In. The insulator has just enough extra anions to take the electrons of the faces' cut bonds. The insulator was melted and quenched between the faces by the learned potential PET-MAD, with every mass set to 25 u, under restraints that keep the channel whole, its back bonds free of anions, the anions apart and the film unpolarised. Then r²SCAN relaxed it for up to about eight steps at one k-point, with the channel's inner planes held, and lined up the two sides by the potentials at their atoms. The insulator's edges are medians over 6 cells of the glass alone, which PET-MAD quenched and r²SCAN relaxed. They are from PBE0 with 1/ε∞ of exact exchange, in one snapshot of PET-MAD's zero-point and 300 K vibrations. The channel's edges are HSE06's at r²SCAN's lattice, with the valence edge raised as spin–orbit coupling raises r²SCAN's. The code is our DFT code, but for the channel's lattice and spin–orbit shift and the glass's ε∞, which are VASP's.", "check_against_measurements": {"summary": "This method failed its check, against internal photoemission from one group on 12 channels and photoemission from seven groups on silicon. Between channels, a change in the insulator's conduction edge over the channel's valence edge was 0.68 eV off (root mean square), where 0.5 was allowed and predicting no change gives 0.70. A change of insulator was 0.69 eV off for electrons, against 0.64, and 0.87 for holes, against 0.92. Without silica, both were about twice as far off as predicting no change. Against internal photoemission, the conduction edges of insulators other than silica lay 0.5 eV too low on silicon, on average, and 0.5 eV too high on germanium. Barriers for holes were 0.7 eV too high on average, and Al₂O₃'s and HfO₂'s on silicon 0.9 to 2.3 eV too high. Nine of the alloy channels weren't compared, SiGe among them. The channel's gap, which the barrier for electrons subtracts, is unchecked, as are the density, the permittivity and the bonds.", "properties": {}}, "caveats": ["The potential feels no long-range field, and it sets where the ions near the interface end up, and so the interface's dipole. Melting eight pairs again in r²SCAN moved their mean barriers by up to 0.7 eV, and the standard errors leave that out.", "A stack has a gap if r²SCAN gives it over 0.3 eV at its one k-point. The others are averaged in, and the mean is unsound if they are the majority.", "By our own rule, a cell is partly crystallised if its cations' strongest Bragg peak is over half a perfect crystal's. Glassy ones have 0.15 to 0.4 of it, and some lie between.", "The hybrid's gaps of these glasses can miss those of real films by about 2 eV either way. Silica's is 9.9 eV against a measured 8.9 (Afanas'ev and Stesmans, 2000)."], "this_stack": {"electron_barrier_ev": 2.543, "hole_barrier_ev": 2.518, "r2scan_gap_at_one_k_point_ev": 1.748}, "mean_of_all_stacks": {"electron_barrier_ev": 2.784, "hole_barrier_ev": 2.277, "percent_with_a_gap": 100.0}, "partly_crystallised": false, "strongest_bragg_peak_of_the_cations": 0.181, "mean_atom_of_the_channel_faces": {"bonds_to_insulator_anions": 2.438, "bonds_to_insulator_cations": 0.0, "bonds_along_the_face": 0.0, "share_with_under_four_bonds": 0.0}, "largest_force_left_ev_angstrom": 0.101, "quench_ps": 13.8, "structure_from_learned_potential": {"lattice_angstrom": [[11.81, 0.0, 0.0], [0.0, 11.81, 0.0], [0.0, 0.0, 31.272]], "sites_fractional": [["In", 0.0321, 0.0319, 0.4786], ["In", 0.2609, 0.2582, 0.4771], ["In", 0.0041, 0.5096, 0.4672], ["In", 0.269, 0.7587, 0.4749], ["In", 0.4956, 0.9859, 0.4674], ["In", 0.7405, 0.2062, 0.4676], ["In", 0.4982, 0.4658, 0.4694], ["In", 0.7273, 0.7028, 0.4861], ["P", 0.127, 0.3703, 0.4251], ["P", 0.3678, 0.1194, 0.4254], ["P", 0.1314, 0.8798, 0.4315], ["P", 0.3835, 0.6191, 0.4264], ["P", 0.6375, 0.3606, 0.4231], ["P", 0.888, 0.1136, 0.4238], ["P", 0.6337, 0.8558, 0.4307], ["P", 0.8684, 0.6335, 0.4268], ["In", 0.0009, 0.2514, 0.3772], ["In", 0.2474, 0.9974, 0.3777], ["In", 0.0018, 0.7561, 0.3804], ["In", 0.25, 0.501, 0.3786], ["In", 0.4958, 0.2444, 0.3781], ["In", 0.7487, 0.9906, 0.3793], ["In", 0.502, 0.7478, 0.3787], ["In", 0.7522, 0.5015, 0.3779], ["P", 0.125, 0.125, 0.3304], ["P", 0.375, 0.375, 0.3304], ["P", 0.125, 0.625, 0.3304], ["P", 0.375, 0.875, 0.3304], ["P", 0.625, 0.125, 0.3304], ["P", 0.875, 0.375, 0.3304], ["P", 0.625, 0.625, 0.3304], ["P", 0.875, 0.875, 0.3304], ["In", 0.0, 0.0, 0.2832], ["In", 0.25, 0.25, 0.2832], ["In", 0.0, 0.5, 0.2832], ["In", 0.25, 0.75, 0.2832], ["In", 0.5, 0.0, 0.2832], ["In", 0.75, 0.25, 0.2832], ["In", 0.5, 0.5, 0.2832], ["In", 0.75, 0.75, 0.2832], ["P", 0.125, 0.375, 0.236], ["P", 0.375, 0.125, 0.236], ["P", 0.125, 0.875, 0.236], ["P", 0.375, 0.625, 0.236], ["P", 0.625, 0.375, 0.236], ["P", 0.875, 0.125, 0.236], ["P", 0.625, 0.875, 0.236], ["P", 0.875, 0.625, 0.236], ["In", 0.0, 0.25, 0.1888], ["In", 0.25, 0.0, 0.1888], ["In", 0.0, 0.75, 0.1888], ["In", 0.25, 0.5, 0.1888], ["In", 0.5, 0.25, 0.1888], ["In", 0.75, 0.0, 0.1888], ["In", 0.5, 0.75, 0.1888], ["In", 0.75, 0.5, 0.1888], ["P", 0.125, 0.125, 0.1416], ["P", 0.375, 0.375, 0.1416], ["P", 0.125, 0.625, 0.1416], ["P", 0.375, 0.875, 0.1416], ["P", 0.625, 0.125, 0.1416], ["P", 0.875, 0.375, 0.1416], ["P", 0.625, 0.625, 0.1416], ["P", 0.875, 0.875, 0.1416], ["In", 0.9931, 0.0082, 0.0943], ["In", 0.2543, 0.2493, 0.0905], ["In", 0.0106, 0.4951, 0.0919], ["In", 0.2504, 0.7465, 0.0949], ["In", 0.501, 0.0048, 0.0947], ["In", 0.7553, 0.2442, 0.0925], ["In", 0.4995, 0.4989, 0.0933], ["In", 0.7481, 0.7503, 0.0945], ["P", 0.1306, 0.3708, 0.0358], ["P", 0.3989, 0.1396, 0.0453], ["P", 0.125, 0.8848, 0.0517], ["P", 0.3567, 0.6069, 0.0481], ["P", 0.6304, 0.3712, 0.048], ["P", 0.879, 0.1236, 0.0386], ["P", 0.6284, 0.8818, 0.0469], ["P", 0.8804, 0.6266, 0.0475], ["In", 0.0147, 0.2346, 0.9851], ["In", 0.2649, 0.0046, 0.0097], ["In", 0.9855, 0.7779, 0.0066], ["In", 0.2706, 0.4569, 0.979], ["In", 0.5212, 0.2724, 0.9857], ["In", 0.7394, 0.0064, 0.9911], ["In", 0.4764, 0.7574, 0.0171], ["In", 0.7814, 0.4728, 0.0063], ["O", 0.4442, 0.508, 0.6197], ["O", 0.4075, 0.8706, 0.5064], ["Hf", 0.7611, 0.4293, 0.5458], ["O", 0.6681, 0.3666, 0.85], ["O", 0.4466, 0.4403, 0.9761], ["Hf", 0.3374, 0.9469, 0.8779], ["Hf", 0.5255, 0.5349, 0.5675], ["Al", 0.7177, 0.9434, 0.7388], ["O", 0.2178, 0.3355, 0.9266], ["O", 0.1723, 0.7013, 0.7895], ["O", 0.3501, 0.7743, 0.8897], ["Hf", 0.7757, 0.3935, 0.9098], ["Hf", 0.6132, 0.6132, 0.7225], ["Al", 0.9758, 0.9671, 0.7523], ["Hf", 0.973, 0.0561, 0.6467], ["O", 0.7603, 0.802, 0.7342], ["O", 0.6834, 0.0294, 0.6941], ["Hf", 0.2241, 0.2772, 0.6756], ["O", 0.5368, 0.7083, 0.5735], ["O", 0.0566, 0.3707, 0.6865], ["Hf", 0.277, 0.9966, 0.7757], ["O", 0.9842, 0.6873, 0.7254], ["Hf", 0.3534, 0.6939, 0.7546], ["O", 0.9828, 0.0961, 0.8361], ["O", 0.1067, 0.0435, 0.7585], ["O", 0.0305, 0.4822, 0.9148], ["Hf", 0.9019, 0.8683, 0.5666], ["Al", 0.1138, 0.6339, 0.7446], ["O", 0.842, 0.0303, 0.7492], ["O", 0.2465, 0.1081, 0.8845], ["Al", 0.0458, 0.6254, 0.9189], ["O", 0.1017, 0.6942, 0.9651], ["O", 0.5758, 0.2112, 0.7332], ["O", 0.9839, 0.1474, 0.5899], ["O", 0.3032, 0.1174, 0.6762], ["O", 0.7282, 0.6676, 0.8159], ["Hf", 0.4046, 0.8245, 0.57], ["Hf", 0.9599, 0.7783, 0.6684], ["Hf", 0.5552, 0.7064, 0.8227], ["O", 0.5824, 0.5096, 0.7792], ["O", 0.1919, 0.2644, 0.7439], ["Hf", 0.8086, 0.1835, 0.5909], ["O", 0.4009, 0.5324, 0.5246], ["Hf", 0.8982, 0.2333, 0.8156], ["O", 0.2672, 0.7283, 0.5419], ["O", 0.197, 0.9177, 0.9194], ["Hf", 0.3109, 0.5829, 0.8699], ["O", 0.0756, 0.4947, 0.7592], ["Hf", 0.0781, 0.789, 0.8342], ["O", 0.2045, 0.1379, 0.9741], ["Hf", 0.1567, 0.7706, 0.594], ["O", 0.4306, 0.3071, 0.4939], ["Hf", 0.5278, 0.2185, 0.5395], ["O", 0.8723, 0.4004, 0.791], ["Hf", 0.738, 0.4588, 0.6561], ["O", 0.2322, 0.6376, 0.7116], ["O", 0.8407, 0.1582, 0.6591], ["O", 0.8802, 0.8852, 0.9695], ["O", 0.3414, 0.4533, 0.7664], ["O", 0.5869, 0.3747, 0.5528], ["O", 0.5993, 0.1184, 0.4946], ["O", 0.8952, 0.309, 0.8742], ["Hf", 0.1124, 0.2516, 0.5668], ["O", 0.1297, 0.1584, 0.5098], ["O", 0.6462, 0.55, 0.5083], ["O", 0.9171, 0.9783, 0.5216], ["O", 0.0407, 0.1867, 0.9182], ["O", 0.3263, 0.7301, 0.6221], ["O", 0.8945, 0.483, 0.5174], ["O", 0.6238, 0.1372, 0.9668], ["Hf", 0.5159, 0.3074, 0.872], ["Hf", 0.3494, 0.0679, 0.615], ["O", 0.2629, 0.9251, 0.5934], ["Hf", 0.6307, 0.0086, 0.6315], ["O", 0.8525, 0.7572, 0.6223], ["O", 0.3941, 0.0188, 0.8232], ["O", 0.1857, 0.9311, 0.8325], ["Hf", 0.5862, 0.8198, 0.9098], ["O", 0.4435, 0.6191, 0.7029], ["Al", 0.8775, 0.8395, 0.9164], ["O", 0.5379, 0.7056, 0.9576], ["O", 0.0781, 0.3011, 0.8228], ["O", 0.9006, 0.5099, 0.667], ["O", 0.7834, 0.3502, 0.6069], ["O", 0.6919, 0.6285, 0.6662], ["O", 0.5709, 0.6431, 0.8823], ["Hf", 0.3308, 0.5875, 0.6551], ["O", 0.6778, 0.9596, 0.9286], ["O", 0.0341, 0.7723, 0.5519], ["O", 0.6227, 0.9834, 0.7777], ["O", 0.48, 0.2857, 0.8068], ["O", 0.2091, 0.4607, 0.8486], ["O", 0.7633, 0.7713, 0.5469], ["O", 0.4274, 0.218, 0.9261], ["Hf", 0.6913, 0.7201, 0.6083], ["O", 0.5711, 0.1385, 0.8659], ["O", 0.8014, 0.5242, 0.8694], ["O", 0.3925, 0.1578, 0.5643], ["O", 0.1728, 0.5782, 0.5924], ["Al", 0.0759, 0.176, 0.735], ["O", 0.0801, 0.6828, 0.6462], ["O", 0.3899, 0.6508, 0.8173], ["O", 0.2312, 0.4444, 0.6542], ["O", 0.6436, 0.1443, 0.5864], ["O", 0.6101, 0.3541, 0.9258], ["Hf", 0.8601, 0.7113, 0.7712], ["O", 0.3902, 0.3035, 0.7005], ["Hf", 0.5369, 0.1109, 0.7974], ["O", 0.4026, 0.0935, 0.7514], ["O", 0.5396, 0.851, 0.8499], ["O", 0.149, 0.5965, 0.4878], ["Hf", 0.1914, 0.397, 0.7874], ["O", 0.9386, 0.6816, 0.83], ["O", 0.3373, 0.8453, 0.9878], ["Hf", 0.7358, 0.4819, 0.8101], ["Hf", 0.7555, 0.1774, 0.7243], ["Al", 0.8237, 0.669, 0.8684], ["Al", 0.4417, 0.1575, 0.7015], ["O", 0.9874, 0.8943, 0.8831], ["Hf", 0.0782, 0.3452, 0.8863], ["Hf", 0.249, 0.767, 0.9424], ["O", 0.8116, 0.999, 0.6055], ["O", 0.484, 0.959, 0.5943], ["Hf", 0.9267, 0.4156, 0.7269], ["O", 0.7923, 0.5616, 0.747], ["O", 0.6966, 0.5413, 0.5935], ["Hf", 0.5406, 0.5368, 0.9341], ["O", 0.9788, 0.9303, 0.6969], ["O", 0.7443, 0.1997, 0.7895], ["O", 0.786, 0.3411, 0.703], ["O", 0.7903, 0.2603, 0.53], ["O", 0.316, 0.8555, 0.7501], ["O", 0.7526, 0.7915, 0.8891], ["O", 0.0819, 0.1497, 0.6799], ["Hf", 0.2333, 0.5366, 0.5362], ["O", 0.7077, 0.5307, 0.9487], ["O", 0.9163, 0.6919, 0.915], ["O", 0.6309, 0.8446, 0.6405], ["O", 0.4657, 0.9665, 0.919], ["O", 0.0267, 0.8962, 0.62], ["O", 0.5297, 0.7337, 0.7594], ["O", 0.8624, 0.3529, 0.9652], ["O", 0.4374, 0.4646, 0.8829], ["O", 0.2189, 0.2131, 0.6121], ["O", 0.3037, 0.5942, 0.9357], ["Hf", 0.0643, 0.4896, 0.6375], ["Al", 0.5725, 0.0741, 0.9189], ["Hf", 0.0811, 0.0442, 0.8829], ["O", 0.1464, 0.6821, 0.8812], ["Hf", 0.4874, 0.3748, 0.7485], ["O", 0.0324, 0.3839, 0.5923], ["O", 0.5979, 0.4507, 0.6997], ["O", 0.4981, 0.1031, 0.6532], ["Al", 0.2768, 0.1967, 0.9298], ["O", 0.9449, 0.2361, 0.7479], ["O", 0.203, 0.3693, 0.5306], ["O", 0.9725, 0.8505, 0.7853]]}, "structure_after_r2scan": {"lattice_angstrom": [[11.81, 0.0, 0.0], [0.0, 11.81, 0.0], [0.0, 0.0, 31.272]], "sites_fractional": [["In", 0.0269, 0.0339, 0.4783], ["In", 0.2557, 0.2605, 0.4778], ["In", 0.9997, 0.5131, 0.4677], ["In", 0.2642, 0.7594, 0.4749], ["In", 0.4913, 0.9867, 0.4675], ["In", 0.7358, 0.2077, 0.4677], ["In", 0.4938, 0.4701, 0.4693], ["In", 0.7229, 0.7057, 0.4857], ["P", 0.1235, 0.3724, 0.4258], ["P", 0.3647, 0.1212, 0.4259], ["P", 0.128, 0.8819, 0.4315], ["P", 0.3803, 0.6219, 0.4262], ["P", 0.6347, 0.3627, 0.4236], ["P", 0.8845, 0.116, 0.4237], ["P", 0.6312, 0.8579, 0.4308], ["P", 0.8649, 0.6364, 0.4267], ["In", 0.0007, 0.2517, 0.3772], ["In", 0.247, 0.9973, 0.3779], ["In", 0.0012, 0.7561, 0.3805], ["In", 0.2489, 0.5007, 0.3789], ["In", 0.4953, 0.2444, 0.3787], ["In", 0.7479, 0.9907, 0.3794], ["In", 0.5014, 0.7481, 0.3785], ["In", 0.7518, 0.501, 0.3782], ["P", 0.125, 0.125, 0.3304], ["P", 0.375, 0.375, 0.3304], ["P", 0.125, 0.625, 0.3304], ["P", 0.375, 0.875, 0.3304], ["P", 0.625, 0.125, 0.3304], ["P", 0.875, 0.375, 0.3304], ["P", 0.625, 0.625, 0.3304], ["P", 0.875, 0.875, 0.3304], ["In", 0.0, 0.0, 0.2832], ["In", 0.25, 0.25, 0.2832], ["In", 0.0, 0.5, 0.2832], ["In", 0.25, 0.75, 0.2832], ["In", 0.5, 0.0, 0.2832], ["In", 0.75, 0.25, 0.2832], ["In", 0.5, 0.5, 0.2832], ["In", 0.75, 0.75, 0.2832], ["P", 0.125, 0.375, 0.236], ["P", 0.375, 0.125, 0.236], ["P", 0.125, 0.875, 0.236], ["P", 0.375, 0.625, 0.236], ["P", 0.625, 0.375, 0.236], ["P", 0.875, 0.125, 0.236], ["P", 0.625, 0.875, 0.236], ["P", 0.875, 0.625, 0.236], ["In", 0.0, 0.25, 0.1888], ["In", 0.25, 0.0, 0.1888], ["In", 0.0, 0.75, 0.1888], ["In", 0.25, 0.5, 0.1888], ["In", 0.5, 0.25, 0.1888], ["In", 0.75, 0.0, 0.1888], ["In", 0.5, 0.75, 0.1888], ["In", 0.75, 0.5, 0.1888], ["P", 0.125, 0.125, 0.1416], ["P", 0.375, 0.375, 0.1416], ["P", 0.125, 0.625, 0.1416], ["P", 0.375, 0.875, 0.1416], ["P", 0.625, 0.125, 0.1416], ["P", 0.875, 0.375, 0.1416], ["P", 0.625, 0.625, 0.1416], ["P", 0.875, 0.875, 0.1416], ["In", 0.9901, 0.0104, 0.094], ["In", 0.2508, 0.2506, 0.0904], ["In", 0.0085, 0.4966, 0.0914], ["In", 0.2473, 0.7488, 0.0946], ["In", 0.4994, 0.0062, 0.0949], ["In", 0.7524, 0.2465, 0.0922], ["In", 0.4958, 0.5022, 0.0938], ["In", 0.7461, 0.752, 0.0945], ["P", 0.1233, 0.3698, 0.035], ["P", 0.3969, 0.1426, 0.0458], ["P", 0.1221, 0.8876, 0.0511], ["P", 0.3505, 0.606, 0.048], ["P", 0.6258, 0.3749, 0.0483], ["P", 0.8694, 0.1226, 0.0382], ["P", 0.6235, 0.8814, 0.0467], ["P", 0.878, 0.6298, 0.0471], ["In", 0.9931, 0.2432, 0.9853], ["In", 0.2637, 0.0069, 0.0094], ["In", 0.9791, 0.7842, 0.006], ["In", 0.2621, 0.4585, 0.9788], ["In", 0.5155, 0.2757, 0.9868], ["In", 0.7267, 0.0073, 0.9899], ["In", 0.4697, 0.7578, 0.0172], ["In", 0.7732, 0.4795, 0.006], ["O", 0.4325, 0.5128, 0.6188], ["O", 0.4012, 0.8728, 0.5061], ["Hf", 0.7529, 0.4354, 0.5451], ["O", 0.6609, 0.3688, 0.8494], ["O", 0.4382, 0.4399, 0.9755], ["Hf", 0.323, 0.9468, 0.8762], ["Hf", 0.5169, 0.5386, 0.5676], ["Al", 0.7067, 0.9499, 0.7389], ["O", 0.214, 0.3349, 0.9256], ["O", 0.1599, 0.7029, 0.7888], ["O", 0.3411, 0.7752, 0.8898], ["Hf", 0.7664, 0.3966, 0.909], ["Hf", 0.6013, 0.6166, 0.7218], ["Al", 0.9634, 0.972, 0.7523], ["Hf", 0.9617, 0.0614, 0.6466], ["O", 0.7483, 0.8084, 0.7349], ["O", 0.6725, 0.034, 0.694], ["Hf", 0.2136, 0.2822, 0.6746], ["O", 0.5284, 0.712, 0.5732], ["O", 0.0464, 0.375, 0.685], ["Hf", 0.2646, 0.9986, 0.7744], ["O", 0.9731, 0.6925, 0.7247], ["Hf", 0.3415, 0.6948, 0.7541], ["O", 0.9746, 0.1008, 0.8367], ["O", 0.0952, 0.0473, 0.7577], ["O", 0.0253, 0.4836, 0.9161], ["Hf", 0.8934, 0.8731, 0.5662], ["Al", 0.1021, 0.638, 0.7435], ["O", 0.8307, 0.0366, 0.7496], ["O", 0.2342, 0.1104, 0.8831], ["Al", 0.0366, 0.628, 0.9184], ["O", 0.0922, 0.697, 0.9646], ["O", 0.5631, 0.2161, 0.7324], ["O", 0.9748, 0.1532, 0.5898], ["O", 0.2927, 0.1219, 0.6749], ["O", 0.7168, 0.6705, 0.8157], ["Hf", 0.3974, 0.8287, 0.5701], ["Hf", 0.9513, 0.7844, 0.6678], ["Hf", 0.5434, 0.7078, 0.8222], ["O", 0.5724, 0.5122, 0.7787], ["O", 0.1816, 0.2699, 0.7433], ["Hf", 0.7995, 0.1897, 0.5903], ["O", 0.3942, 0.5366, 0.5241], ["Hf", 0.8922, 0.2391, 0.8152], ["O", 0.2597, 0.7329, 0.5418], ["O", 0.1855, 0.918, 0.9186], ["Hf", 0.3024, 0.5845, 0.8699], ["O", 0.0655, 0.4983, 0.7579], ["Hf", 0.0671, 0.7913, 0.8335], ["O", 0.2069, 0.1343, 0.9724], ["Hf", 0.1483, 0.7779, 0.5936], ["O", 0.4253, 0.3111, 0.4924], ["Hf", 0.5204, 0.2225, 0.5383], ["O", 0.8665, 0.4077, 0.7909], ["Hf", 0.7285, 0.4638, 0.6557], ["O", 0.2203, 0.642, 0.7105], ["O", 0.8294, 0.163, 0.6588], ["O", 0.8704, 0.8886, 0.9688], ["O", 0.3301, 0.459, 0.7655], ["O", 0.5784, 0.3791, 0.5519], ["O", 0.5939, 0.1207, 0.4944], ["O", 0.8881, 0.3129, 0.8742], ["Hf", 0.1033, 0.2564, 0.5662], ["O", 0.1224, 0.1616, 0.5098], ["O", 0.6409, 0.5536, 0.5079], ["O", 0.9097, 0.9829, 0.521], ["O", 0.0295, 0.1894, 0.92], ["O", 0.3179, 0.7368, 0.6218], ["O", 0.8875, 0.4884, 0.5175], ["O", 0.6138, 0.14, 0.9669], ["Hf", 0.5093, 0.3109, 0.8708], ["Hf", 0.3408, 0.0733, 0.6139], ["O", 0.2537, 0.9309, 0.5924], ["Hf", 0.6218, 0.0145, 0.6313], ["O", 0.8432, 0.7622, 0.6223], ["O", 0.3808, 0.0217, 0.8221], ["O", 0.1767, 0.93, 0.8309], ["Hf", 0.5717, 0.8244, 0.9094], ["O", 0.4317, 0.6209, 0.7021], ["Al", 0.8671, 0.8408, 0.916], ["O", 0.5303, 0.7069, 0.9574], ["O", 0.07, 0.3047, 0.8228], ["O", 0.8903, 0.5148, 0.6661], ["O", 0.7734, 0.3552, 0.6066], ["O", 0.6799, 0.6332, 0.6656], ["O", 0.5562, 0.644, 0.8816], ["Hf", 0.3185, 0.5928, 0.6541], ["O", 0.6583, 0.9636, 0.9285], ["O", 0.0255, 0.7765, 0.5514], ["O", 0.6121, 0.9914, 0.7776], ["O", 0.4692, 0.2899, 0.8062], ["O", 0.1988, 0.4648, 0.8482], ["O", 0.7557, 0.7761, 0.5466], ["O", 0.4251, 0.2113, 0.9253], ["Hf", 0.6824, 0.7251, 0.608], ["O", 0.559, 0.1409, 0.8647], ["O", 0.7912, 0.5271, 0.8686], ["O", 0.3841, 0.1625, 0.5624], ["O", 0.1672, 0.5826, 0.5926], ["Al", 0.0672, 0.1801, 0.7344], ["O", 0.0713, 0.6889, 0.6455], ["O", 0.3779, 0.6532, 0.8169], ["O", 0.2208, 0.4491, 0.6539], ["O", 0.635, 0.1494, 0.5858], ["O", 0.602, 0.3566, 0.9251], ["Hf", 0.8485, 0.7164, 0.7706], ["O", 0.3788, 0.3078, 0.6997], ["Hf", 0.5202, 0.1137, 0.7973], ["O", 0.3893, 0.0968, 0.7502], ["O", 0.5285, 0.8529, 0.8489], ["O", 0.1456, 0.5994, 0.4874], ["Hf", 0.1804, 0.402, 0.7868], ["O", 0.9263, 0.6857, 0.8295], ["O", 0.3305, 0.8446, 0.9877], ["Hf", 0.7271, 0.4848, 0.8091], ["Hf", 0.7431, 0.1839, 0.7243], ["Al", 0.8119, 0.672, 0.8679], ["Al", 0.4297, 0.1618, 0.7006], ["O", 0.9761, 0.8972, 0.8827], ["Hf", 0.0723, 0.3482, 0.8865], ["Hf", 0.2399, 0.7694, 0.9424], ["O", 0.8033, 0.0042, 0.6051], ["O", 0.4752, 0.9643, 0.5938], ["Hf", 0.9178, 0.419, 0.726], ["O", 0.7807, 0.5665, 0.7462], ["O", 0.6881, 0.5463, 0.5932], ["Hf", 0.5316, 0.5393, 0.934], ["O", 0.9649, 0.9367, 0.6967], ["O", 0.738, 0.212, 0.788], ["O", 0.7752, 0.3465, 0.7029], ["O", 0.7833, 0.2659, 0.5295], ["O", 0.3053, 0.8574, 0.7496], ["O", 0.74, 0.793, 0.8899], ["O", 0.0718, 0.1541, 0.6793], ["Hf", 0.2277, 0.5404, 0.5363], ["O", 0.6996, 0.5338, 0.9482], ["O", 0.9065, 0.6938, 0.914], ["O", 0.622, 0.8502, 0.6396], ["O", 0.4487, 0.9695, 0.918], ["O", 0.0173, 0.9017, 0.6196], ["O", 0.5179, 0.7354, 0.759], ["O", 0.8518, 0.3563, 0.9652], ["O", 0.4273, 0.4645, 0.8827], ["O", 0.2108, 0.2192, 0.611], ["O", 0.2946, 0.5961, 0.9358], ["Hf", 0.0546, 0.4948, 0.6366], ["Al", 0.5498, 0.0827, 0.9194], ["Hf", 0.0688, 0.048, 0.8844], ["O", 0.1365, 0.6841, 0.8806], ["Hf", 0.4764, 0.3792, 0.7474], ["O", 0.0238, 0.3895, 0.5913], ["O", 0.5871, 0.4543, 0.6992], ["O", 0.4884, 0.1087, 0.6525], ["Al", 0.2727, 0.1957, 0.9287], ["O", 0.9383, 0.2428, 0.7475], ["O", 0.1962, 0.3739, 0.5306], ["O", 0.962, 0.8546, 0.7847]]}, "definitions": "The barrier for holes is the channel's valence edge less the insulator's, and that for electrons is the insulator's conduction edge less the channel's. By our own rule, the glass's valence edge passes over one filled level for every 20 anions, which in oxides usually puts it 0.2 to 0.7 eV under the highest, and with nitrogen can put it further. Its conduction edge passes over up to as many empty levels that are spread over fewer than ten atoms.", "run_times": ["r²SCAN and HSE06 on the channel's crystal in our DFT code (8 atoms): 28 s on 16 vCPUs (AMD EPYC).", "melt, quench and vibrations of the glass with PET-MAD, 6 runs (116 atoms): 1,861 to 2,797 s each on 4 vCPUs (AMD EPYC).", "r²SCAN relaxation of the glass in our DFT code, 6 runs (116 atoms): 190 to 754 s each on 16 vCPUs (AMD EPYC, Intel Xeon).", "levels of the glass in our DFT code, once with HSE06 and twice with dielectric-dependent PBE0, 6 runs (116 atoms): 586 to 992 s each on 16 vCPUs (AMD EPYC, Intel Xeon).", "melt and quench of the insulator on the channel with PET-MAD, 10 runs (245 atoms): 903 to 2,531 s each on 16 vCPUs (AMD EPYC, Intel Xeon).", "r²SCAN relaxation of the stack in our DFT code, 10 runs (245 atoms): 271 to 1,148 s each on 16 vCPUs (AMD EPYC, Intel Xeon)."]}